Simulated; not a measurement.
{"material": "amorphous Sb₂₄Ge₈S₆₈", "family": "infrared chalcogenide glasses", "design": {"base": "S", "second": "Sb", "second_percent": 24, "third": "Ge", "third_percent": 8, "fourth": null, "fourth_percent": 0}, "nominal_atomic_percent": {"Ge": 8.0, "S": 68.0, "Sb": 24.0}, "method": "One cell of this glass, which learned potentials quenched from the melt and DFT then relaxed. One cell's values scatter about the glass's. The melts were cooled under a load, which was chosen to bring six trial glasses near their measured densities. So fast a quench leaves more disorder than a real glass has, and the composition may really crystallise or unmix. VASP then calculated the cells in r²SCAN+rVV10 at one k-point, without spin. A cell counts as relaxed if no force is over 0.15 eV/Å. A learned potential proposes how the ions follow a strain or a field, and directions in which it slides are pinned. That can leave one cell's modulus a fifth too high. The moduli are Voigt's averages, an upper bound. Neighbours are counted within 0.4 Å of the sum of their covalent radii but not across four-membered rings, and their means are over the atoms. The mean bond length averages each kind of bond's median. The formation energy is from the elements' crystals and molecules, whose runs had their own cutoff and k-meshes, with no correction. The electrons' responses are plain r²SCAN's. The spectrum is of independent electrons on a finer mesh, with the empty bands raised by HSE06's shift. Tauc's line is fitted where α is 100,000 to 400,000 per cm. The index is at 1550 nm, from that spectrum alone. The index leaves out the defects' absorption, below the Tauc gap or under 0.25 eV in r²SCAN. A nearly gapless cell's index can be a fifth from the others'.", "check_against_measurements": {"summary": "Against measurements on chalcogenide films and glasses, this method's mean error, and its root-mean-square error in a change, were: density 3% low and 4% (32 cases, and 1 with no value); Young's modulus 14% low and 20% (32 cases); index 7% high and 11% (18 cases); dielectric constant κ 4% high and 24% (8 cases, and 2 with no value); Tauc gap 22% low and 29% (27 cases). Over amorphous materials of all sorts, they were 1% high and 2% for 50 bond lengths, and 1% high and 13% for 53 coordination numbers. Between like materials the Tauc gap did no better than predicting no change. There were too few cases to judge dielectric constant κ. No formation energy or thermal conductivity was compared.", "properties": {"density": {"bar": "met", "least_change_taken_as_resolved": "10%"}, "Young's modulus": {"bar": "missed, with an error in a change of 20%, against a bar of 13% and 44% for predicting no change", "least_change_taken_as_resolved": "22%"}, "refractive index": {"bar": "missed, with an error in a change of 11%, against a bar of 3.5% and 22% for predicting no change", "least_change_taken_as_resolved": "13%"}, "mean bond length": {"bar": "missed, with an error in a change of 2.7% among films, against a bar of 2% and 22% for predicting no change", "least_change_taken_as_resolved": "4%"}, "mean coordination number": {"bar": "missed, with an error in a change of 13% (15% among films), against a bar of 10% and 69% for predicting no change", "least_change_taken_as_resolved": "17%"}}, "failed": {"Tauc gap, between like materials": "an error in a change of 29%, against a bar of 9% and 24% for predicting no change"}}, "atoms_in_the_cell": {"Ge": 8, "S": 68, "Sb": 24}, "density_g_per_cm3": 3.389, "youngs_modulus_gpa": 15.641, "mean_coordination": 2.46, "mean_bond_length_angstrom": 2.369, "formation_energy_ev_per_atom": -0.155, "bulk_modulus_gpa": 11.537, "shear_modulus_gpa": 6.138, "failures": [], "structure_from_the_learned_potential": {"cubic_cell_side_angstrom": 14.001, "positions_angstrom": {"Ge": [[5.932, 13.074, 4.468], [3.983, 5.243, 10.156], [1.196, 1.185, 5.364], [9.539, 13.789, 4.797], [9.621, 7.877, 2.022], [10.304, 7.274, 10.076], [9.748, 12.178, 9.685], [7.411, 5.337, 9.648]], "S": [[7.289, 5.533, 11.826], [3.757, 6.127, 2.417], [1.966, 0.639, 3.338], [2.221, 4.206, 9.285], [3.484, 7.241, 10.919], [6.119, 0.386, 2.728], [6.43, 4.131, 2.04], [11.998, 8.383, 9.075], [8.871, 6.214, 0.732], [9.476, 9.59, 0.659], [6.294, 11.708, 13.563], [10.922, 13.791, 8.744], [1.049, 1.816, 12.083], [9.215, 10.721, 8.127], [11.24, 11.422, 11.156], [9.831, 6.306, 5.535], [13.1, 8.302, 0.668], [5.768, 10.882, 4.43], [8.462, 0.537, 0.12], [2.533, 2.736, 6.253], [10.892, 5.208, 10.546], [1.92, 5.276, 13.464], [12.129, 10.355, 3.434], [10.972, 7.864, 6.051], [9.817, 13.106, 2.701], [9.832, 2.108, 4.841], [11.36, 13.003, 5.721], [5.477, 5.506, 8.498], [2.045, 13.141, 0.44], [6.806, 4.834, 5.13], [3.209, 10.74, 11.293], [12.301, 2.642, 8.469], [12.962, 4.052, 0.072], [8.232, 3.243, 2.396], [2.659, 8.758, 0.108], [0.015, 10.976, 12.973], [5.007, 7.61, 5.354], [12.639, 0.265, 0.366], [0.111, 11.496, 9.099], [10.867, 5.428, 3.907], [11.416, 2.152, 11.608], [8.045, 13.175, 10.778], [13.363, 3.533, 6.942], [8.261, 3.362, 8.981], [6.563, 9.57, 10.648], [4.225, 13.643, 5.779], [8.553, 7.054, 8.679], [1.164, 3.805, 2.878], [7.023, 5.673, 3.392], [4.648, 3.673, 11.573], [8.591, 8.7, 3.839], [0.607, 13.231, 6.211], [1.254, 0.982, 9.047], [7.67, 13.491, 5.917], [5.531, 11.971, 8.395], [11.574, 6.989, 2.852], [0.77, 8.103, 3.956], [10.118, 8.417, 11.907], [2.705, 10.484, 6.062], [4.99, 1.365, 8.823], [1.705, 7.386, 7.289], [13.239, 2.385, 5.264], [12.336, 7.158, 7.481], [5.889, 8.546, 1.676], [3.669, 2.426, 0.637], [6.852, 1.501, 13.349], [4.091, 0.185, 11.636], [7.912, 2.548, 4.317]], "Sb": [[1.374, 5.971, 1.782], [10.426, 4.329, 8.285], [0.56, 9.239, 6.165], [3.134, 2.116, 10.282], [0.206, 9.84, 2.228], [3.974, 8.481, 3.276], [3.362, 2.718, 3.083], [2.016, 12.786, 8.206], [4.855, 1.903, 6.461], [8.594, 12.291, 13.026], [0.959, 1.417, 0.581], [3.889, 6.743, 13.343], [11.231, 2.23, 0.06], [1.734, 12.581, 12.009], [4.877, 0.184, 0.328], [12.196, 12.79, 3.387], [7.371, 10.362, 2.437], [0.594, 8.645, 12.724], [6.876, 9.957, 8.265], [7.999, 7.792, 13.03], [12.747, 13.211, 10.333], [3.834, 8.63, 7.237], [5.438, 11.777, 10.93], [13.392, 3.664, 11.689]]}}, "structure_relaxed_by_dft": {"cubic_cell_side_angstrom": 14.069, "positions_angstrom": {"Ge": [[6.01, 13.082, 4.579], [4.073, 5.169, 10.193], [1.191, 1.15, 5.374], [9.56, 13.907, 4.92], [9.656, 7.88, 1.999], [10.369, 7.341, 10.104], [9.728, 12.294, 9.728], [7.501, 5.382, 9.653]], "S": [[7.365, 5.504, 11.842], [3.736, 6.118, 2.419], [1.996, 0.668, 3.344], [2.323, 4.123, 9.306], [3.53, 7.17, 10.954], [6.304, 0.349, 2.859], [6.494, 4.096, 2.024], [11.989, 8.548, 9.08], [8.881, 6.22, 0.712], [9.502, 9.61, 0.644], [6.282, 11.836, 13.5], [10.89, 13.952, 8.85], [1.166, 1.803, 12.127], [9.143, 10.875, 8.144], [11.234, 11.512, 11.186], [9.849, 6.413, 5.577], [13.084, 8.367, 0.646], [5.927, 10.891, 4.513], [8.499, 0.535, 0.17], [2.52, 2.674, 6.32], [11.047, 5.294, 10.564], [1.975, 5.182, 13.519], [12.174, 10.461, 3.464], [10.984, 7.985, 6.038], [9.829, 13.253, 2.825], [9.884, 2.207, 4.926], [11.381, 13.101, 5.822], [5.55, 5.515, 8.52], [1.945, 13.241, 0.407], [6.852, 4.735, 5.073], [3.363, 10.76, 11.659], [12.417, 2.649, 8.499], [13.074, 4.105, 14.031], [8.287, 3.244, 2.4], [2.577, 8.684, 0.07], [0.015, 10.987, 12.927], [5.048, 7.594, 5.369], [12.636, 0.396, 0.455], [0.031, 11.516, 9.068], [10.851, 5.471, 3.953], [11.594, 2.163, 11.588], [8.012, 13.273, 10.875], [13.45, 3.521, 6.937], [8.377, 3.424, 8.96], [6.631, 9.728, 10.775], [4.24, 13.594, 5.836], [8.61, 7.127, 8.703], [1.074, 3.856, 2.869], [7.056, 5.659, 3.367], [4.76, 3.584, 11.608], [8.574, 8.721, 3.793], [0.612, 13.263, 6.229], [1.363, 0.903, 9.094], [7.669, 13.703, 6.047], [5.498, 12.148, 8.653], [11.592, 6.977, 2.83], [0.729, 8.163, 3.918], [10.138, 8.456, 11.963], [2.748, 10.487, 6.084], [5.172, 1.516, 8.809], [1.634, 7.413, 7.239], [13.305, 2.348, 5.272], [12.395, 7.356, 7.479], [5.842, 8.612, 1.624], [3.737, 2.449, 0.736], [6.839, 1.448, 13.527], [4.231, 0.076, 11.753], [7.986, 2.631, 4.362]], "Sb": [[1.353, 5.998, 1.72], [10.579, 4.371, 8.312], [0.534, 9.302, 6.127], [3.268, 2.026, 10.275], [0.15, 9.909, 2.197], [3.984, 8.461, 3.301], [3.28, 2.827, 3.143], [1.996, 12.746, 8.228], [4.844, 1.828, 6.425], [8.668, 12.403, 13.09], [0.916, 1.451, 0.556], [3.897, 6.697, 13.377], [11.286, 2.377, 14.025], [1.77, 12.614, 12.076], [4.924, 0.208, 0.611], [12.23, 12.902, 3.482], [7.374, 10.374, 2.398], [0.502, 8.615, 12.761], [6.819, 10.076, 8.373], [8.017, 7.787, 13.07], [12.785, 13.262, 10.331], [3.806, 8.594, 7.24], [5.441, 11.888, 11.105], [13.599, 3.653, 11.657]]}}, "run_times": ["melt and quench on a learned NEP in LAMMPS, and an anneal on PET-MAD-S 1.6, 6 runs (100 atoms): 1,100 to 1,342 s each on 4 vCPUs (AMD EPYC).", "r²SCAN+rVV10 relaxation in VASP, 6 runs (100 atoms): 721 to 1,921 s each on 16 vCPUs (AMD EPYC, Intel Xeon).", "r²SCAN response to a field in VASP, with no result, 2 runs: 128 to 155 s each on 16 vCPUs (AMD EPYC, Intel Xeon).", "r²SCAN+rVV10 elastic constants in VASP, with no result: 256 s on 16 vCPUs (Intel Xeon).", "HSE06 levels in VASP, 4 runs (100 atoms): 187 to 503 s each on 16 vCPUs (AMD EPYC, Intel Xeon).", "r²SCAN optical spectrum in VASP, 4 runs (100 atoms): 669 to 1,171 s each on 16 vCPUs (AMD EPYC).", "r²SCAN response to a field in VASP, 2 runs (100 atoms): 1,083 to 2,438 s each on 16 vCPUs (Intel Xeon).", "r²SCAN+rVV10 force constants in VASP, 2 runs (100 atoms): 383 to 719 s each on 16 vCPUs (Intel Xeon).", "r²SCAN+rVV10 elastic constants in VASP, 5 runs (100 atoms): 902 to 1,456 s each on 16 vCPUs (AMD EPYC, Intel Xeon)."]}